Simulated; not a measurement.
{"formula": "ZnFe2O4", "space_group": "Fd-3m", "property": "relaxed structure and ground state", "method": {"name": "r²SCAN0", "program": "dft", "in_general": "The crystal is relaxed with density functional theory in a plane-wave PAW code, using r²SCAN0, a hybrid of r²SCAN with a quarter of exact exchange, with spin. DFT starts from a learned potential's guess (PET-MAD or PET-OMat) where that lies near the starting structure, and from the starting structure too where the guess goes far. A few collinear magnetic orders are tried wherever a moment survives, and the relaxation keeps the starting symmetry unless such an order lowers it. All this is at 0 K, for perfectly ordered crystals, without zero-point energy, spin–orbit coupling, a Hubbard U or long-range dispersion forces. Here r²SCAN relaxes each crystal first and searches its magnetic orders. r²SCAN0 then relaxes it again on a coarser k-mesh, and its energy is corrected to the usual mesh by the change that r²SCAN shows between the two. In HSE06, where we tested it, that leaves an error of about 2 meV per atom in an insulator, and up to 20 in a metal. Where both functionals give a crystal no moments and a gap of over 0.15 eV, and r²SCAN shows that the coarser mesh displaces its structure, that is corrected in the same way."}, "structure": {"origin_choice": 2, "cell": {"a": 8.394}, "sites": [["Zn", "8a", 0.125, 0.125, 0.125], ["Fe", "16d", 0.5, 0.5, 0.5], ["O", "32e", 0.2603, 0.2603, 0.2603]], "relaxed_in": "r²SCAN0", "starting_structure": "a measured one from the Crystallography Open Database", "before_relaxation": {"space_group": "Fd-3m", "origin_choice": 2, "cell": {"a": 8.441}, "sites": [["Zn", "8a", 0.125, 0.125, 0.125], ["Fe", "16d", 0.5, 0.5, 0.5], ["O", "32e", 0.2605, 0.2605, 0.2605]]}}, "values": {"volume_Å3_per_atom": 10.56, "density_g_per_cm3": 5.41, "formation_energy_eV_per_atom": -1.981, "band_gap_eV": 3.9, "least_direct_gap_eV": 4.24, "magnetic_order": "ferromagnetic", "net_spin_moment_μB_per_formula_unit": 10.0, "largest_atomic_spin_moment_μB": 4.12}, "measured": ["Measured at an unlisted temperature: a = 8.441 Å (Levy et al., Physics and Chemistry of Minerals, 2000; COD 9006893). The relaxed volume is 1.7% smaller. In the measured cell, the relaxed fractional coordinates put every atom within 0.01 Å of its measured place."], "notes_on_the_results": {"notes": ["Relaxed ZnFe₂O₄: space group Fd-3m, 14 atoms in the primitive cell, 10.56 Å³ per atom, 5.41 g/cm³", "Neighbours: Zn has 4 O at 1.97 Å [ZnO₄ tetrahedron]. Fe has 6 O at 2.02 Å [FeO₆ octahedron, angles 85 to 95°]. O has 1 Zn at 1.97 Å and 3 Fe at 2.02 Å. The shortest Fe–Fe distance is 2.97 Å, Zn–Fe 3.48 Å and Zn–Zn 3.63 Å.", "Formation energy: −1.981 eV per atom, from hcp Zn (space group P6_3/mmc), ferromagnetic bcc Fe (space group Im-3m) and O₂ molecules.", "Magnetism: ferromagnetic, with a net moment of 10.00 μB per formula unit (μ₀M = 1.576 T). The moments within atomic spheres, whose radii are about 0.4 of each atom's shortest bond and so grow with it, are Fe 4.12, O 0.29 μB. r²SCAN searched the magnetic orders from six collinear starts, and its best with opposed spins was then relaxed in r²SCAN0 too. In r²SCAN0 that lies 29 meV per Fe above parallel spins. r²SCAN favours opposed spins, so an order that wasn't run in r²SCAN0 may lie lower than either. So that difference isn't given as the energy between orders. In r²SCAN itself, the best order with opposed spins lies 34 meV per Fe below parallel spins.", "r²SCAN had relaxed the crystal to 10.67 Å³ per atom.", "Band gap (r²SCAN0): 3.90 eV, from the top of the valence bands at Γ in the majority spin to the bottom of the conduction bands at Γ in the other. The least direct gap within one spin is 4.24 eV, at Γ. On this structure r²SCAN's gap is 0.43 eV, and its least direct gap within one spin is 1.52 eV."]}, "run_times": {"this_calculation": ["r²SCAN single point, 14 runs: from 8 s (14 atoms, 5×5×5 k-mesh, spin-polarised, light settings) to 68 s (14 atoms, 8×8×8 k-mesh, spin-polarised) on 4 vCPUs (Intel Xeon), summing to 6.5 min.", "r²SCAN single point, 2 runs (28 atoms, 150 k-points, spin-polarised): 55 s to 2.5 min each on 16 vCPUs (Intel Xeon).", "r²SCAN relaxation, 3 runs (14 atoms): from 21 s (5×5×5 k-mesh, 6 steps) to 37 s (7×7×7 k-mesh, 3 steps) on 4 vCPUs (Intel Xeon), summing to 90 s.", "r²SCAN relaxation (28 atoms, 36 k-points, spin-polarised, 7 steps): 1.7 min on 16 vCPUs (Intel Xeon).", "r²SCAN0 single point, 5 runs (spin-polarised): from 64 s (14 atoms, 4×4×4 k-mesh) to 5.9 min (28 atoms, 32 k-points) on 16 vCPUs, summing to 15 min.", "PBEsol+U single point, 2 runs (spin-polarised): 7 s (14 atoms, 16 k-points) and 15 s (28 atoms, 8 k-points) on 4 vCPUs (Intel Xeon).", "r²SCAN0 relaxation, 2 runs (spin-polarised): 1.9 min (14 atoms, 4×4×4 k-mesh, 4 steps) and 14 min (28 atoms, 32 k-points, 5 steps) on 16 vCPUs (Intel Xeon).", "r²SCAN single point with band energies (14 atoms, 7×7×7 k-mesh, bands at 47 k-points, spin-polarised): 10 s on 16 vCPUs (Intel Xeon).", "r²SCAN single point with band energies (14 atoms, 7×7×7 k-mesh, bands at 2 k-points, spin-polarised): 15 s on 4 vCPUs (Intel Xeon).", "Together these used 10 vCPU-hours."]}}